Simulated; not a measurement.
{"material": "AlN/In₀.₁₂₅Al₀.₈₇₅N on AlN(0001)", "family": "junctions of wurtzite nitrides and oxides", "design": {"substrate": "AlN", "face": "0001", "first": "AlN", "second": "In0.125Al0.875N"}, "junction": "AlN/In₀.₁₂₅Al₀.₈₇₅N on AlN(0001)", "substrate": "AlN", "face": "0001", "method": "VASP 6.6.1, with our DFT code for larger cells. Each layer is strained to the substrate's lattice and relaxed in r²SCAN+rVV10. Its band edges are HSE06's, plus the shift that spin–orbit coupling gives the valence edge in r²SCAN. A superlattice of the two, relaxed in r²SCAN, lines them up. An alloy's conduction edge is the centre of its lowest unfolded valley. For the second layer, our DFT code then relaxed the small cell and several random ones of 256 atoms in r²SCAN+rVV10, under the same strain, and calculated their levels in HSE06. The random cells' mean edges take the place of the small cell's. They are lined up with that cell by the mean potential at their atoms. The two programs' energies are matched at the small cell's highest filled and lowest empty levels, and our DFT code's unfolded weights are scaled to match VASP's in the small cell. The superlattice, the spin–orbit shift and the structures that are shown are the small cell's.", "check_against_measurements": {"summary": "Against ten measured wurtzite junctions, all with GaN or ZnO as one side, changes in the barrier for holes were worse than predicting none. That comes from ScAlN on GaN, which missed a second-hand value (Jin et al., 2020, as quoted by Lonergan et al., 2026) by 0.79 eV. Our DFT code gives the same barrier within 0.01, and the cause is unchecked. Scandium was left out of these rules after that was seen. The other nine missed by 0.07 on average, where their measured barriers average only 0.11 and none is over 0.25, so they miss the bar too. Of four barriers for electrons, two came out at about half the measured value, and one at over twice it. Larger barriers are unchecked, and the gaps weren't scored.", "properties": {"barrier for electrons": {"bar": "missed, with only four measured junctions against the six needed, which were 0.18 eV off on barriers that average 0.33", "least_change_taken_as_resolved": "0.35 eV"}, "barrier for holes": {"bar": "missed, with an error in a change of 0.25 eV, or 0.09 without one junction with scandium, where predicting no change has 0.17 and the bar is half of that", "least_change_taken_as_resolved": "0.35 eV"}}, "failed": {"barrier for holes, counting one junction with scandium, which was then left out of the family": "an error in a change of 0.25 eV, against a bar of 0.09 and 0.17 for predicting no change"}}, "limits": "The atoms are at rest and the interfaces abrupt. Each layer is taken as coherent and uniform, whether or not it could be grown so. This method's gaps are mostly too small, by up to about 0.3 eV in cubic III–V compounds, 0.5 in cubic II–VI ones and 0.9 in ZnO, so it can close a narrow gap that is really open. On this polar face the layers' polarisation gives them fields. The barriers are the steps at the interfaces, without those. The random cells' standard errors are only from the scatter between them, and their edges aren't known to have converged with their size. In the second layer, the highest level of some random cells is a tail state with little of Γ's weight, and their band itself lies lower. The line-up is the mean over two cuts of the alloy's cell, of which the first is shown. The check against measurements was made without the larger cells, so it doesn't test that step.", "definition": "A barrier is the step in energy that a carrier meets in passing from the first layer into the second, as the mean of the superlattice's two interfaces. For electrons it is the second layer's conduction edge less the first's, and for holes the first layer's valence edge less the second's.", "barriers_eV": {"HSE06": {"electrons": -0.921, "holes": -0.225}, "HSE06 with spin–orbit coupling": {"electrons": -0.921, "holes": -0.226}}, "alignment_as_calculated": "of type I, with both carriers in the second layer, though its smaller barrier is near enough to zero for the method's error to change the type", "fields_along_0001_in_the_superlattices_layers_MV_per_cm": [4.0, -2.8], "first_layer": {"material": "AlN", "cell": "four atoms", "unstrained_a_by_Vegards_law_A": 3.102, "mean_strain_in_plane_percent": 0.0, "strain_along_growth_axis_percent": 0.0, "mean_tensile_stress_in_plane_GPa": 0.0, "mean_bond_lengths_A": {"Al–N": 1.888}, "band_gap_eV": {"HSE06": 5.637, "HSE06 with spin–orbit coupling": 5.636}, "HSE06_valleys_above_conduction_edge_eV": {"Γ": [-0.0], "U": [0.67, 0.67, 0.67], "K": [0.71], "M": [1.55, 1.55, 1.55]}, "r2SCAN_splitting_of_top_two_valence_bands_eV": 0.223, "structure_before_relaxing": {"cell_A": [[3.102, 0.0, 0.0], [-1.551, 2.686, 0.0], [0.0, 0.0, 4.97]], "symbols": ["Al", "N", "Al", "N"], "positions_A": [[-0.0, 1.791, 1.242], [-0.0, 1.791, 3.106], [1.551, 0.895, 3.728], [1.551, 0.895, 0.621]]}, "structure_after_relaxing": {"cell_A": [[3.102, 0.0, 0.0], [-1.551, 2.686, 0.0], [0.0, 0.0, 4.97]], "symbols": ["Al", "N", "Al", "N"], "positions_A": [[0.0, 1.791, 1.226], [-0.0, 1.791, 3.123], [1.551, 0.895, 3.711], [1.551, 0.895, 0.638]]}}, "second_layer": {"material": "In0.125Al0.875N", "cell": "one special quasirandom structure of 32 atoms, and 12 random cells of 256 for its edges", "unstrained_a_by_Vegards_law_A": 3.157, "mean_strain_in_plane_percent": -1.74, "strain_along_growth_axis_percent": 1.14, "mean_tensile_stress_in_plane_GPa": -8.2, "mean_bond_lengths_A": {"Al–N": 1.885, "In–N": 2.076}, "band_gap_eV": {"HSE06": 4.491, "HSE06 with spin–orbit coupling": 4.49}, "standard_errors_of_the_random_cells_mean_eV": {"valence_edge": 0.019, "conduction_edge": 0.003, "gap": 0.018}, "small_cells_HSE06_valleys_above_its_own_conduction_edge_eV": {"Γ": [0.0], "U": [1.21, 1.26, 1.21], "K": [1.4], "M": [2.06, 2.16, 2.06]}, "small_cells_r2SCAN_splitting_of_top_two_valence_bands_by_strain_and_its_low_symmetry_eV": 0.077, "small_cells_own_highest_level_above_the_valence_edge_eV": 0.057, "structure_before_relaxing": {"cell_A": [[6.204, 0.0, 0.0], [-3.102, 5.373, 0.0], [0.0, 0.0, 10.233]], "symbols": ["In", "N", "Al", "N", "Al", "N", "Al", "N", "Al", "N", "In", "N", "Al", "N", "Al", "N", "Al", "N", "Al", "N", "Al", "N", "Al", "N", "Al", "N", "Al", "N", "Al", "N", "Al", "N"], "positions_A": [[-0.0, 1.791, 1.279], [-0.0, 1.791, 3.198], [1.551, 0.895, 3.838], [1.551, 0.895, 0.64], [-0.0, 1.791, 6.396], [-0.0, 1.791, 8.315], [1.551, 0.895, 8.954], [1.551, 0.895, 5.756], [-1.551, 4.477, 1.279], [-1.551, 4.477, 3.198], [-0.0, 3.582, 3.838], [-0.0, 3.582, 0.64], [-1.551, 4.477, 6.396], [-1.551, 4.477, 8.315], [-0.0, 3.582, 8.954], [-0.0, 3.582, 5.756], [3.102, 1.791, 1.279], [3.102, 1.791, 3.198], [4.653, 0.895, 3.838], [4.653, 0.895, 0.64], [3.102, 1.791, 6.396], [3.102, 1.791, 8.315], [4.653, 0.895, 8.954], [4.653, 0.895, 5.756], [1.551, 4.477, 1.279], [1.551, 4.477, 3.198], [3.102, 3.582, 3.838], [3.102, 3.582, 0.64], [1.551, 4.477, 6.396], [1.551, 4.477, 8.315], [3.102, 3.582, 8.954], [3.102, 3.582, 5.756]]}, "structure_after_relaxing": {"cell_A": [[6.204, 0.0, 0.0], [-3.102, 5.373, 0.0], [0.0, 0.0, 10.241]], "symbols": ["In", "N", "Al", "N", "Al", "N", "Al", "N", "Al", "N", "In", "N", "Al", "N", "Al", "N", "Al", "N", "Al", "N", "Al", "N", "Al", "N", "Al", "N", "Al", "N", "Al", "N", "Al", "N"], "positions_A": [[-0.0, 1.782, 1.286], [-0.0, 1.664, 3.379], [1.564, 0.88, 3.88], [1.681, 0.839, 0.543], [0.0, 1.753, 6.446], [-0.0, 1.773, 8.353], [1.572, 0.89, 8.92], [1.561, 0.873, 5.794], [-1.556, 4.494, 1.21], [-1.668, 4.561, 3.104], [0.0, 3.639, 3.927], [0.0, 3.721, 0.556], [-1.578, 4.474, 6.457], [-1.576, 4.475, 8.335], [0.0, 3.596, 8.904], [0.0, 3.576, 6.029], [3.102, 1.781, 1.258], [3.102, 1.789, 3.208], [4.64, 0.88, 3.88], [4.523, 0.839, 0.543], [3.102, 1.793, 6.39], [3.102, 1.802, 8.282], [4.632, 0.89, 8.92], [4.643, 0.873, 5.794], [1.556, 4.494, 1.21], [1.668, 4.561, 3.104], [3.102, 3.6, 3.799], [3.102, 3.569, 0.624], [1.578, 4.474, 6.457], [1.576, 4.475, 8.335], [3.102, 3.57, 8.959], [3.102, 3.583, 5.736]]}}, "superlattice_before_relaxing": {"cell_A": [[6.204, 0.0, 0.0], [-3.102, 5.373, 0.0], [0.0, 0.0, 30.272]], "symbols": ["Al", "N", "Al", "N", "Al", "N", "Al", "N", "Al", "N", "Al", "N", "Al", "N", "Al", "N", "Al", "N", "Al", "N", "Al", "N", "Al", "N", "Al", "N", "Al", "N", "Al", "N", "Al", "N", "Al", "N", "Al", "N", "Al", "N", "Al", "N", "Al", "N", "Al", "N", "Al", "N", "Al", "N", "In", "N", "Al", "N", "Al", "N", "Al", "N", "Al", "N", "In", "N", "Al", "N", "Al", "N", "Al", "N", "Al", "N", "Al", "N", "Al", "N", "Al", "N", "Al", "N", "Al", "N", "Al", "N", "In", "N", "Al", "N", "Al", "N", "In", "N", "Al", "N", "Al", "N", "Al", "N", "Al", "N"], "positions_A": [[-0.0, 1.791, 1.226], [-0.0, 1.791, 3.123], [1.551, 0.895, 3.711], [1.551, 0.895, 0.638], [-0.0, 1.791, 6.196], [-0.0, 1.791, 8.093], [1.551, 0.895, 8.681], [1.551, 0.895, 5.608], [-0.0, 1.791, 11.166], [-0.0, 1.791, 13.063], [1.551, 0.895, 13.651], [1.551, 0.895, 10.578], [-1.551, 4.477, 1.226], [-1.551, 4.477, 3.123], [-0.0, 3.582, 3.711], [-0.0, 3.582, 0.638], [-1.551, 4.477, 6.196], [-1.551, 4.477, 8.093], [-0.0, 3.582, 8.681], [-0.0, 3.582, 5.608], [-1.551, 4.477, 11.166], [-1.551, 4.477, 13.063], [-0.0, 3.582, 13.651], [-0.0, 3.582, 10.578], [3.102, 1.791, 1.226], [3.102, 1.791, 3.123], [4.653, 0.895, 3.711], [4.653, 0.895, 0.638], [3.102, 1.791, 6.196], [3.102, 1.791, 8.093], [4.653, 0.895, 8.681], [4.653, 0.895, 5.608], [3.102, 1.791, 11.166], [3.102, 1.791, 13.063], [4.653, 0.895, 13.651], [4.653, 0.895, 10.578], [1.551, 4.477, 1.226], [1.551, 4.477, 3.123], [3.102, 3.582, 3.711], [3.102, 3.582, 0.638], [1.551, 4.477, 6.196], [1.551, 4.477, 8.093], [3.102, 3.582, 8.681], [3.102, 3.582, 5.608], [1.551, 4.477, 11.166], [1.551, 4.477, 13.063], [3.102, 3.582, 13.651], [3.102, 3.582, 10.578], [0.0, 1.782, 16.196], [0.0, 1.664, 18.289], [1.564, 0.88, 18.79], [1.681, 0.839, 15.454], [-0.0, 1.753, 21.357], [-0.0, 1.773, 23.264], [1.572, 0.89, 23.831], [1.561, 0.873, 20.704], [-1.556, 4.494, 16.12], [-1.668, 4.561, 18.014], [-0.0, 3.639, 18.837], [-0.0, 3.721, 15.467], [-1.578, 4.474, 21.368], [-1.576, 4.475, 23.245], [0.0, 3.596, 23.814], [0.0, 3.576, 20.94], [3.102, 1.781, 16.168], [3.102, 1.789, 18.118], [4.64, 0.88, 18.79], [4.523, 0.839, 15.454], [3.102, 1.793, 21.3], [3.102, 1.802, 23.192], [4.632, 0.89, 23.831], [4.643, 0.873, 20.704], [1.556, 4.494, 16.12], [1.668, 4.561, 18.014], [3.102, 3.6, 18.709], [3.102, 3.569, 15.535], [1.578, 4.474, 21.368], [1.576, 4.475, 23.245], [3.102, 3.57, 23.87], [3.102, 3.583, 20.646], [0.0, 1.782, 26.438], [0.0, 1.664, 28.53], [1.564, 0.88, 29.032], [1.681, 0.839, 25.695], [-1.556, 4.494, 26.362], [-1.668, 4.561, 28.255], [-0.0, 3.639, 29.079], [-0.0, 3.721, 25.708], [3.102, 1.781, 26.41], [3.102, 1.789, 28.36], [4.64, 0.88, 29.032], [4.523, 0.839, 25.695], [1.556, 4.494, 26.362], [1.668, 4.561, 28.255], [3.102, 3.6, 28.95], [3.102, 3.569, 25.776]]}, "superlattice_after_relaxing": {"cell_A": [[6.204, 0.0, 0.0], [-3.102, 5.373, 0.0], [0.0, 0.0, 30.272]], "symbols": ["Al", "N", "Al", "N", "Al", "N", "Al", "N", "Al", "N", "Al", "N", "Al", "N", "Al", "N", "Al", "N", "Al", "N", "Al", "N", "Al", "N", "Al", "N", "Al", "N", "Al", "N", "Al", "N", "Al", "N", "Al", "N", "Al", "N", "Al", "N", "Al", "N", "Al", "N", "Al", "N", "Al", "N", "In", "N", "Al", "N", "Al", "N", "Al", "N", "Al", "N", "In", "N", "Al", "N", "Al", "N", "Al", "N", "Al", "N", "Al", "N", "Al", "N", "Al", "N", "Al", "N", "Al", "N", "Al", "N", "In", "N", "Al", "N", "Al", "N", "In", "N", "Al", "N", "Al", "N", "Al", "N", "Al", "N"], "positions_A": [[0.0, 1.75, 1.246], [0.0, 1.764, 3.138], [1.552, 0.891, 3.734], [1.565, 0.871, 0.621], [-0.0, 1.79, 6.201], [-0.0, 1.791, 8.088], [1.548, 0.895, 8.683], [1.554, 0.894, 5.618], [-0.0, 1.796, 11.174], [0.0, 1.8, 13.075], [1.572, 0.896, 13.621], [1.547, 0.898, 10.571], [-1.574, 4.475, 1.278], [-1.569, 4.476, 3.156], [0.0, 3.571, 3.7], [0.0, 3.576, 0.853], [-1.546, 4.473, 6.201], [-1.548, 4.477, 8.089], [-0.0, 3.58, 8.683], [-0.0, 3.576, 5.599], [-1.555, 4.477, 11.155], [-1.558, 4.478, 13.039], [0.0, 3.609, 13.641], [-0.0, 3.583, 10.571], [3.102, 1.787, 1.219], [3.102, 1.789, 3.118], [4.652, 0.891, 3.734], [4.639, 0.871, 0.621], [3.102, 1.785, 6.216], [3.102, 1.788, 8.099], [4.656, 0.895, 8.683], [4.65, 0.894, 5.618], [3.102, 1.8, 11.144], [3.102, 1.807, 13.021], [4.632, 0.896, 13.621], [4.657, 0.898, 10.571], [1.574, 4.475, 1.278], [1.569, 4.476, 3.156], [3.102, 3.571, 3.749], [3.102, 3.58, 0.579], [1.546, 4.473, 6.201], [1.548, 4.477, 8.089], [3.102, 3.584, 8.673], [3.102, 3.573, 5.629], [1.555, 4.477, 11.155], [1.558, 4.478, 13.039], [3.102, 3.582, 13.648], [3.102, 3.587, 10.555], [0.0, 1.784, 16.219], [0.0, 1.669, 18.312], [1.565, 0.886, 18.802], [1.679, 0.842, 15.486], [-0.0, 1.756, 21.351], [-0.0, 1.774, 23.258], [1.573, 0.891, 23.813], [1.562, 0.876, 20.713], [-1.56, 4.501, 16.15], [-1.672, 4.567, 18.04], [-0.0, 3.645, 18.842], [0.0, 3.729, 15.522], [-1.578, 4.476, 21.365], [-1.576, 4.477, 23.24], [-0.0, 3.597, 23.796], [-0.0, 3.579, 20.946], [3.102, 1.788, 16.184], [3.102, 1.794, 18.137], [4.639, 0.886, 18.802], [4.525, 0.842, 15.486], [3.102, 1.795, 21.298], [3.102, 1.804, 23.187], [4.631, 0.891, 23.813], [4.642, 0.876, 20.713], [1.56, 4.501, 16.15], [1.672, 4.567, 18.04], [3.102, 3.603, 18.725], [3.102, 3.579, 15.56], [1.578, 4.476, 21.365], [1.576, 4.477, 23.24], [3.102, 3.571, 23.852], [3.102, 3.585, 20.657], [0.0, 1.78, 26.403], [0.0, 1.664, 28.498], [1.566, 0.881, 28.986], [1.682, 0.839, 25.676], [-1.557, 4.494, 26.33], [-1.672, 4.563, 28.223], [0.0, 3.642, 29.023], [-0.0, 3.721, 25.69], [3.102, 1.783, 26.379], [3.102, 1.791, 28.326], [4.638, 0.881, 28.986], [4.522, 0.839, 25.676], [1.557, 4.494, 26.33], [1.672, 4.563, 28.223], [3.102, 3.6, 28.912], [3.102, 3.569, 25.755]]}, "run_times": ["r²SCAN+rVV10 relaxation of the 32-atom cell in our DFT code (32 atoms): 9 s on 16 vCPUs (AMD EPYC).", "HSE06 levels of the 32-atom cell in our DFT code (32 atoms): 19 s on 16 vCPUs (AMD EPYC).", "r²SCAN+rVV10 relaxation of a random cell of 256 atoms in our DFT code, 12 runs (256 atoms): 89 to 227 s each on 32 vCPUs (AMD EPYC, Intel Xeon).", "HSE06 levels of a random cell of 256 atoms in our DFT code, 12 runs (256 atoms): 10 to 21 s each on one H200."]}